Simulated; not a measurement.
{"formula": "Rb4NaCuO2Se", "space_group": "P4/mmm", "property": "band gap", "method": {"name": "HSE06, without phonons or spin–orbit coupling, but for the values that name the coupling", "program": "dft", "known_error": "In our tests on 80 compounds of Cu or Ag, HSE06 missed the measured gap by 0.35 eV on average, and was usually too narrow."}, "notes": ["The remaining notes are on the crystal's structure and ground state.", "r²SCAN binds monovalent Cu in oxides too weakly against divalent Cu and the metal, by about 0.1 eV for each Cu atom in our test against measurement. So it makes Cu₂O unstable against CuO and Cu, though the real one is stable."], "values": {"band_gap_eV": 2.28, "gap_type": "indirect, but nearly direct", "valence_top_at": "Z", "conduction_bottom_at": "Γ", "least_direct_gap_eV": 2.3, "least_direct_gap_at": "Γ", "band_gap_with_spin_orbit_eV": 2.25}, "structure": {"cell": {"a": 5.669, "c": 7.991}, "sites": [["Rb", "4i", 0, 0.5, 0.2541], ["Na", "1a", 0, 0, 0], ["Cu", "1b", 0, 0, 0.5], ["O", "2g", 0, 0, 0.2765], ["Se", "1c", 0.5, 0.5, 0]], "relaxed_in": "r²SCAN+rVV10", "starting_structure": "a calculated one from the Open Quantum Materials Database"}, "ground_state": {"method": "r²SCAN+rVV10", "program": "dft", "energy_above_hull_meV_per_atom": 47, "band_gap_eV": 1.12, "magnetic_order": "none"}, "notes_on_the_results": {"notes": ["The gap with spin–orbit coupling is HSE06's, less the 0.03 eV that the coupling takes from the gap in r²SCAN on this structure."]}, "run_times": {"this_property": ["HSE06 single point (9 atoms, 64 k-points): 7 s on 16 vCPUs (AMD EPYC).", "r²SCAN single point, 2 runs (9 atoms): 6 s (36 k-points) and 8 s (150 k-points) on 4 vCPUs (Intel Xeon).", "r²SCAN single point with band energies, 2 runs (9 atoms, 36 k-points): 7 s (bands at 13 k-points) and 12 s (bands at 44 k-points) on 4 vCPUs (Intel Xeon).", "r²SCAN+SOC single point with band energies (9 atoms, 36 k-points, with a search for the band edges over many further k-points): 9 s on 16 vCPUs (Intel Xeon).", "Together these used 6.5 vCPU-minutes.", "Of these, the runs added for a study of the band edges with spin–orbit coupling (methods run: r²SCAN, r²SCAN+SOC) used 4.6 vCPU-minutes.", "A calculation may also rest on runs that weren't added for it."]}}